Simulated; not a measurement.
{"conductor": "PtAl (B20)", "space_group": "P2_13 (198)", "shape": "a free-standing (100) film with both faces ending in Al and Pt that, as cut, lies 0.92 Å above the next layer, of Al and Pt", "atoms_in_the_bare_cut's_repeat": "Al10Pt10", "cover_on_the_upper_face": "N", "nominal_thickness_nm_at_r²SCAN's_lattice": 1.22, "series": ["The (100) films of PtAl (B20) with both faces ending in Al and Pt that, as cut, lies 0.92 Å above the next layer, of Al and Pt, with N on the upper face", "Covers on the 1.22 nm (100) film of PtAl (B20) with both faces ending in Al and Pt that, as cut, lies 0.92 Å above the next layer, of Al and Pt"], "about": "The ballistic conductance counts the channels that are open along the current, with the atoms at rest. It's the most that this perfect periodic structure could pass, with ideal contacts, and isn't a resistivity: a real line conducts far less once it's longer than a mean free path, and roughness can scatter its surface's states most.", "method": "Plane-wave PAW DFT in VASP, in r²SCAN, PBEsol, RPBE and PBEsol+SOC, at 450 eV, with the datasets N, Al and Pt, about 13 Å of vacuum and no dipole correction. The structure is r²SCAN's, and in PBEsol and RPBE it's scaled evenly to that method's own bulk volume, without being relaxed again. PBEsol+SOC adds spin–orbit coupling to PBEsol's converged potential, without further self-consistency. The self-consistent run, which gives the work function, has a Gaussian smearing of 0.06 eV, and k-points that span 60 Å or more. In its fixed potential we took the bands and their slopes at 924 k-points in r²SCAN, on a mesh that is 2 times as fine near the Fermi level. Our own script then continued each level linearly across its cell of that mesh, found the chemical potential at 300 K, and averaged the number of open channels over the electrons' energies. The bulk's values are calculated likewise, along the same direction. The nominal thickness is that of a layer that holds the conductor's atoms at the bulk's mean volume for an atom. The adsorption energy is over the bare film and half of a molecule of N2, at 0 K and with no zero-point energy, so a negative one binds. 1 fΩ m² is 10⁻¹⁵ Ω m², and one quantum is 77.5 µS.", "structure_found_by": "It's a flat cut through the crystal. It keeps r²SCAN's bulk lattice along its plane, in the shortest repeat. PBEsol relaxed all its atoms, both as cut and from a shaken start with no symmetry. The shaken one ended no lower, to within 7 meV, so r²SCAN then relaxed the other. Longer repeats and other packings weren't searched, so it needn't be the lowest form, and a real film might reconstruct or break up. One N atom in each repeat was then set on the upper face at 6 places in turn, and the whole film was shaken and relaxed in PBEsol. Those ended up to 0.65 eV apart, and r²SCAN relaxed the lowest, in any symmetry that it nearly had and that cost it no energy. It did the same for the next that was over 0.02 eV higher, and this is the lower of the two. Other coverages, other orders and starts beneath the face weren't tried. The cover has one atom in each repeat of the bare film, or 4.2 per nm². It's perfectly ordered, so it changes the bands but scatters nothing. Its atoms lie 4.9 Å apart, in rows that are 4.9 Å apart and run at 0° to [010] and 90° to [001]. r²SCAN's relaxation has 0.1 eV of smearing, and k-points that span 40 Å or more. With those it also tried a start with parallel moments and one with mixed signs. No moment of 0.1 μB stayed that lowers the cell by 3 meV, so the final runs start with no spin.", "tests": "Our sums gave free electrons' exact conductance within 1% in one, two and three dimensions, but they can miscount at a node or a small gap, usually upwards, unless the mesh there is very fine. Several metals' bulk conductances are within about 1% of those that a second code, our DFT code, gave by another method, and CoSi's and CuAl2's within 3%. A finer mesh moved most tested bulks' by at most about 1%. In seven films, of Cu, Ru, Mo, NiAl, MoP, CoSi and NbAs, a cutoff of 600 eV, 5 Å more vacuum, denser k-points or a finer mesh for the bands moved r²SCAN's conductance by at most 1.1%, its excess energy by 0.4% and its work function by 0.03 eV (0.7%). ", "lab_check": "The conductance hasn't been checked against measurements. The work functions missed our check, on 24 clean faces of ten elements, in films of 1.5 nm or more, against Derry, Kern and Worth's recommended values (as arXiv:1902.07811 quotes them). On average r²SCAN's were 0.28 eV (5.9%) off, PBEsol's 0.20 eV (4.2%) and RPBE's 0.41 eV (8.7%), mostly too low, where our mark was 5%. Their changes between faces were 38 to 43% off, against a mark of 35%, though about 89% had the right sign.", "results": {"r²SCAN": {"ballistic_conductance_along": {"[010]": {"in_quanta_of_2e2_over_h_per_nm_of_width": 3.72, "per_area_of_the_cross_section_per_fOhm_m2": 0.236, "the_bulk's_per_fOhm_m2": 0.202, "over_the_bulk's": 1.17, "over_the_bare_film's": 0.744, "quanta_with_the_chemical_potential_shifted_by_eV": {"-0.2": 3.66, "-0.1": 3.46, "+0.1": 4.52, "+0.2": 5.05}, "conductivity_over_the_bulk's_if_all_states_had_one_lifetime": 0.931}, "[001]": {"in_quanta_of_2e2_over_h_per_nm_of_width": 3.42, "per_area_of_the_cross_section_per_fOhm_m2": 0.217, "the_bulk's_per_fOhm_m2": 0.202, "over_the_bulk's": 1.08, "over_the_bare_film's": 0.697, "quanta_with_the_chemical_potential_shifted_by_eV": {"-0.2": 3.38, "-0.1": 3.24, "+0.1": 3.28, "+0.2": 3.87}, "conductivity_over_the_bulk's_if_all_states_had_one_lifetime": 0.791}}, "density_of_states_at_the_chemical_potential_per_eV_and_atom_of_the_conductor": 0.197, "the_bulk's_density_of_states": 0.136, "mean_of_the_two_faces'_work_functions_eV": 4.9, "adsorption_energy_eV_per_atom": 0.73}, "PBEsol": {"lengths_scaled_by": 0.9981, "ballistic_conductance_along": {"[010]": {"in_quanta_of_2e2_over_h_per_nm_of_width": 3.77, "per_area_of_the_cross_section_per_fOhm_m2": 0.24, "the_bulk's_per_fOhm_m2": 0.209, "over_the_bulk's": 1.15, "over_the_bare_film's": 0.738, "quanta_with_the_chemical_potential_shifted_by_eV": {"-0.2": 3.9, "-0.1": 3.52, "+0.1": 4.6, "+0.2": 5.1}, "conductivity_over_the_bulk's_if_all_states_had_one_lifetime": 0.912}, "[001]": {"in_quanta_of_2e2_over_h_per_nm_of_width": 3.44, "per_area_of_the_cross_section_per_fOhm_m2": 0.219, "the_bulk's_per_fOhm_m2": 0.209, "over_the_bulk's": 1.05, "over_the_bare_film's": 0.689, "quanta_with_the_chemical_potential_shifted_by_eV": {"-0.2": 3.51, "-0.1": 3.28, "+0.1": 3.32, "+0.2": 4.02}, "conductivity_over_the_bulk's_if_all_states_had_one_lifetime": 0.766}}, "density_of_states_at_the_chemical_potential_per_eV_and_atom_of_the_conductor": 0.212, "the_bulk's_density_of_states": 0.149, "mean_of_the_two_faces'_work_functions_eV": 4.95, "adsorption_energy_eV_per_atom": 0.68}, "RPBE": {"lengths_scaled_by": 1.0133, "ballistic_conductance_along": {"[010]": {"in_quanta_of_2e2_over_h_per_nm_of_width": 3.81, "per_area_of_the_cross_section_per_fOhm_m2": 0.239, "the_bulk's_per_fOhm_m2": 0.232, "over_the_bulk's": 1.03, "over_the_bare_film's": 0.73, "quanta_with_the_chemical_potential_shifted_by_eV": {"-0.2": 4.07, "-0.1": 3.59, "+0.1": 4.54, "+0.2": 5.27}, "conductivity_over_the_bulk's_if_all_states_had_one_lifetime": 0.86}, "[001]": {"in_quanta_of_2e2_over_h_per_nm_of_width": 3.46, "per_area_of_the_cross_section_per_fOhm_m2": 0.217, "the_bulk's_per_fOhm_m2": 0.232, "over_the_bulk's": 0.935, "over_the_bare_film's": 0.677, "quanta_with_the_chemical_potential_shifted_by_eV": {"-0.2": 3.73, "-0.1": 3.4, "+0.1": 3.34, "+0.2": 4.18}, "conductivity_over_the_bulk's_if_all_states_had_one_lifetime": 0.738}}, "density_of_states_at_the_chemical_potential_per_eV_and_atom_of_the_conductor": 0.211, "the_bulk's_density_of_states": 0.185, "mean_of_the_two_faces'_work_functions_eV": 4.76, "adsorption_energy_eV_per_atom": 1.0}, "PBEsol+SOC": {"lengths_scaled_by": 0.9981, "ballistic_conductance_along": {"[010]": {"in_quanta_of_2e2_over_h_per_nm_of_width": 3.69, "per_area_of_the_cross_section_per_fOhm_m2": 0.235, "the_bulk's_per_fOhm_m2": 0.198, "over_the_bulk's": 1.19, "over_the_bare_film's": 0.793, "quanta_with_the_chemical_potential_shifted_by_eV": {"-0.2": 3.75, "-0.1": 3.42, "+0.1": 4.07, "+0.2": 4.91}, "conductivity_over_the_bulk's_if_all_states_had_one_lifetime": 0.941}, "[001]": {"in_quanta_of_2e2_over_h_per_nm_of_width": 3.31, "per_area_of_the_cross_section_per_fOhm_m2": 0.211, "the_bulk's_per_fOhm_m2": 0.198, "over_the_bulk's": 1.07, "over_the_bare_film's": 0.737, "quanta_with_the_chemical_potential_shifted_by_eV": {"-0.2": 3.34, "-0.1": 3.19, "+0.1": 3.23, "+0.2": 3.69}, "conductivity_over_the_bulk's_if_all_states_had_one_lifetime": 0.798}}, "density_of_states_at_the_chemical_potential_per_eV_and_atom_of_the_conductor": 0.219, "the_bulk's_density_of_states": 0.167}}, "agreement_on_the_conductance_per_area": {"[010]": {"range_across_methods_as_percent_of_their_mean": 2, "it_is": "within 3% of the bulk's in at least one method"}, "[001]": {"range_across_methods_as_percent_of_their_mean": 4, "it_is": "above the bulk's in some methods, and below it in others"}}, "inside_the_film": {"about": "In r²SCAN. The shares of the conductance along [010] weigh each state by its projections on the atoms' spheres, which favour d orbitals.", "layers": 10, "spacings_of_the_top_layers_in_the_bulk_and_here_A": [[0.923, 0.809], [1.516, 1.598], [0.923, 0.868]], "the_cover": {"atoms_per_nm2": 4.2, "height_over_the_conductor's_highest_atom_A": 0.7, "bonds_within_1.25_times_its_shortest_A": {"Al": [1.8, 1.86], "Pt": [2.05]}, "percent_of_the_conductance": 4.0}, "percent_of_the_conductance_by_layer_from_the_top": [["AlPt", 11.1], ["AlPt", 7.9], ["AlPt", 9.6], ["AlPt", 8.5], ["AlPt", 8.2], ["AlPt", 8.2], ["AlPt", 9.0], ["AlPt", 7.7], ["AlPt", 13.0], ["AlPt", 12.8]]}, "structure_in_r²SCAN": {"repeat_A": [[4.8774, 0.0, 0.0], [0.0, 4.8774, 0.0]], "currents'_directions": {"[010]": [1.0, 0.0, 0.0], "[001]": [0.0, 1.0, 0.0]}, "atoms_A": [["Pt", 6.558, 4.057, 7.695], ["Al", 5.676, 6.564, 7.657], ["Al", 4.135, 4.03, 8.358], ["Pt", 8.124, 6.467, 8.442], ["Pt", 5.654, 5.595, 10.041], ["Al", 6.616, 8.002, 10.005], ["Al", 8.103, 5.589, 10.873], ["Pt", 4.163, 8.039, 10.896], ["Pt", 6.589, 4.071, 12.434], ["Al", 5.66, 6.5, 12.443], ["Al", 4.16, 4.083, 13.313], ["Pt", 8.099, 6.487, 13.343], ["Pt", 5.635, 5.593, 14.945], ["Al", 6.578, 8.008, 14.803], ["Al", 8.062, 5.596, 15.804], ["Pt", 4.17, 8.011, 15.679], ["Pt", 6.58, 3.9, 17.147], ["Al", 5.693, 6.397, 17.533], ["Al", 4.102, 3.993, 18.137], ["Pt", 8.037, 6.635, 18.161], ["N", -0.143, 5.521, 18.859]]}, "notes_on_the_results": {"doubts": ["In r²SCAN the cover is unstable to its molecules at this coverage."]}, "run_times": ["r²SCAN relaxation of a bulk crystal, in VASP, 2 runs (8 atoms): 48 to 188 s each on 16 vCPUs (AMD EPYC).", "r²SCAN bands of a bulk crystal, in VASP (8 atoms): 1,477 s on 32 vCPUs (AMD EPYC).", "PBEsol relaxation of a bulk crystal, in VASP, 2 runs (8 atoms): 23 to 57 s each on 16 vCPUs (AMD EPYC, Intel Xeon).", "PBEsol bands of a bulk crystal, in VASP (8 atoms): 867 s on 32 vCPUs (Intel Xeon).", "RPBE relaxation of a bulk crystal, in VASP, 2 runs (8 atoms): 16 to 48 s each on 16 vCPUs (Intel Xeon).", "RPBE bands of a bulk crystal, in VASP (8 atoms): 452 s on 32 vCPUs (AMD EPYC).", "PBEsol bands with spin–orbit coupling of a bulk crystal, in VASP (8 atoms): 1,218 s on 32 vCPUs (Intel Xeon).", "PBEsol relaxation of a film, in VASP, 10 runs (20 to 21 atoms): 130 to 3,243 s each on 32 vCPUs (AMD EPYC, Intel Xeon).", "r²SCAN relaxation of a film, in VASP, 3 runs (20 to 21 atoms): 1,174 to 2,108 s each on 32 vCPUs (AMD EPYC, Intel Xeon).", "r²SCAN single point of a film, in VASP, 7 runs (20 to 21 atoms): 347 to 2,931 s each on 32 vCPUs (AMD EPYC, Intel Xeon).", "r²SCAN bands of a film, in VASP, 2 runs (20 to 21 atoms): 2,146 to 9,686 s each on 32 vCPUs (Intel Xeon).", "r²SCAN single point of a bulk crystal, in VASP (8 atoms): 227 s on 16 vCPUs (AMD EPYC).", "PBEsol bands of a film, in VASP, 2 runs (20 to 21 atoms): 866 to 6,010 s each on 32 vCPUs (AMD EPYC).", "PBEsol single point of a bulk crystal, in VASP (8 atoms): 63 s on 16 vCPUs (Intel Xeon).", "RPBE bands of a film, in VASP, 2 runs (20 to 21 atoms): 1,807 to 2,202 s each on 32 vCPUs (AMD EPYC, Intel Xeon).", "RPBE single point of a bulk crystal, in VASP (8 atoms): 135 s on 16 vCPUs (Intel Xeon).", "PBEsol bands with spin–orbit coupling of a film, in VASP, 2 runs (20 to 21 atoms): 4,816 to 6,803 s each on 32 vCPUs (AMD EPYC, Intel Xeon).", "PBEsol relaxation of a film, in VASP, which ended unfinished, 3 runs (21 atoms): 2,096 to 2,587 s each on 32 vCPUs (AMD EPYC).", "r²SCAN relaxation of a molecule, in VASP, 2 runs (2 atoms): 21 to 35 s each on 16 vCPUs (AMD EPYC).", "r²SCAN single point of a molecule, in VASP (2 atoms): 20 s on 16 vCPUs (AMD EPYC).", "PBEsol single point of a film, in VASP (20 atoms): 205 s on 32 vCPUs (AMD EPYC).", "PBEsol relaxation of a molecule, in VASP, 2 runs (2 atoms): 8 to 25 s each on 16 vCPUs (AMD EPYC, Intel Xeon).", "PBEsol single point of a molecule, in VASP (2 atoms): 11 s on 16 vCPUs (AMD EPYC).", "RPBE single point of a film, in VASP (20 atoms): 291 s on 32 vCPUs (AMD EPYC).", "RPBE relaxation of a molecule, in VASP, 2 runs (2 atoms): 7 to 18 s each on 16 vCPUs (AMD EPYC, Intel Xeon).", "RPBE single point of a molecule, in VASP (2 atoms): 19 s on 16 vCPUs (AMD EPYC)."]}